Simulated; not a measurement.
{"formula": "Ba2Fe2O5", "space_group": "Imma", "property": "spontaneous polarisation and its reversal", "method": {"name": "the symmetry of the structure as r²SCAN+U (U = 2.5 eV on Fe) relaxed it, within 0.03 Å", "program": "dft", "known_error": "A shallow polar well can be lost in this method, as that of SbSI, a real ferroelectric, was in our tests."}, "notes": ["The remaining notes are on the crystal's structure and ground state.", "In our tests on oxides, the gap in r²SCAN with a U missed measured ones by 0.5 eV on average, and was about as often too wide as too narrow.", "r²SCAN+U can choose the wrong magnetic order, or give one to a crystal that really has none."], "caution": "The crystal's structure or ground state is in some doubt; see the notes after the results.", "structure": {"cell": {"a": 5.795, "b": 15.535, "c": 5.885}, "sites": [["Ba", "8h", 0, 0.1163, 0.5003], ["Fe", "4a", 0, 0, 0], ["Fe", "4e", 0, 0.25, 0.0528], ["O", "4c", 0.25, 0.25, 0.25], ["O", "8g", 0.25, 0.0078, 0.25], ["O", "8h", 0, 0.1375, 0.9451]], "relaxed_in": "r²SCAN+U (U = 2.5 eV on Fe)", "starting_structure": "a calculated one from the Materials Project"}, "values": {"spontaneous_polarisation_μC_per_cm2": 0}, "ground_state": {"method": "r²SCAN+U", "program": "dft", "energy_above_hull_meV_per_atom": 22, "magnetic_order": "antiferromagnetic"}, "notes_on_the_results": {"notes": ["The polar starting structure relaxes into one that isn't polar, and so has nothing to reverse.", "The remaining notes are on the crystal's structure and ground state.", "The crystal's relaxation began in space group Ima2 with 18 atoms in the primitive cell, and ended within 0.03 Å of the higher symmetry of space group Imma.", "The crystal lies 22 meV per atom above another structure of this formula, one from the Materials Project in space group P2_1/c."]}}